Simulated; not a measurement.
{"formula": "Na2RhTeO6", "space_group": "R3", "property": "electric field gradients and quadrupole couplings", "method": {"name": "r²SCAN", "program": "dft", "known_error": "In our tests on 74 crystals, none a known magnet or with a U, 83 quadrupole couplings lay typically 10% from the measured ones, but small ones can be far off, and in four salts with nearly degenerate d orbitals Fe's Mössbauer splittings were mostly 1.6 to 3 times too large."}, "notes": ["The gradients are for atoms at rest. Vzz is the tensor's principal value of largest size. A coupling is the size of eQVzz/h, for the isotope's tabulated quadrupole moment Q (Stone, IAEA, INDC(NDS)-0833, 2021). A site's number counts its element's sites in the structure's order.", "Spin–orbit coupling is left out, which can move the gradients at and beside Te. In our tests it moved some heavy elements' by next to nothing, and Bi's in Bi₂Se₃ by over half.", "The remaining notes are on the crystal's structure and ground state.", "The magnetic orders were compared without spin–orbit coupling, which is strong on Rh, and can change which is lowest.", "r²SCAN can choose the wrong magnetic order, or give one to a crystal that really has none."], "caution": "Some of these results are doubtful; see the notes after them.", "values": {"sites": {"Na1": {"Vzz_1e21_V_per_m2": 0.19, "asymmetry": 0.88, "isotope": "23Na", "quadrupole_coupling_size_MHz": 0.477, "highest_NQR_line_MHz": 0.268}, "Na2": {"Vzz_1e21_V_per_m2": 0.34, "asymmetry": 0.83, "isotope": "23Na", "quadrupole_coupling_size_MHz": 0.867, "highest_NQR_line_MHz": 0.48}, "Rh": {"Vzz_1e21_V_per_m2": -18.5, "asymmetry": 0.36}, "Te": {"Vzz_1e21_V_per_m2": 6.24, "asymmetry": 0.45}, "O1": {"Vzz_1e21_V_per_m2": -11.4, "asymmetry": 0.84, "isotope": "17O", "quadrupole_coupling_size_MHz": 7.05, "highest_NQR_line_MHz": 1.91}, "O2": {"Vzz_1e21_V_per_m2": -11.4, "asymmetry": 0.71, "isotope": "17O", "quadrupole_coupling_size_MHz": 7.03, "highest_NQR_line_MHz": 1.95}}}, "structure": {"cell": {"a": 5.238, "c": 15.808}, "sites": [["Na", "3a", 0, 0, 0], ["Na", "3a", 0, 0, 0.2817], ["Rh", "3a", 0, 0, 0.4753], ["Te", "3a", 0, 0, 0.8019], ["O", "9b", -0.0003, 0.3803, 0.0691], ["O", "9b", 0.0528, 0.7045, 0.5415]], "relaxed_in": "r²SCAN", "starting_structure": "a calculated one, made by putting other elements into a structure from the Materials Project or the Crystallography Open Database and relaxing it with the learned potential PET-OMat"}, "ground_state": {"method": "r²SCAN", "program": "dft", "energy_above_hull_meV_per_atom": 6, "magnetic_order": "antiferromagnetic", "kind_of_order_is_decided_in_this_method": false}, "notes_on_the_results": {"notes": ["The gradients are those of the magnetic state, whose order, uneven filling of the orbitals or slight distortion can give a site a gradient or an asymmetry that the structure's symmetry forbids. Where it makes a site's atoms differ, the largest is given. Vzz runs from +0.184 to +0.190 at Na1, from −0.27 to +0.34 at Na2, from +5.81 to +6.24 at Te, from −11.4 to +8.6 at O1 and from −11.4 to +7.6 at O2. An NQR line leaves out the hyperfine field of that order, which would split it.", "Where the asymmetry is near 1, Vzz's sign and axis say little.", "The remaining notes are on the crystal's structure and ground state.", "The magnetic order is undecided, since the lowest states are too close to rank with confidence.", "The gap depends on the order: in r²SCAN and on the same k-points, another state, with a net moment of 1.0 μB per formula unit, has a gap that is 0.13 eV narrower.", "In its magnetic order, a distortion strains the crystal by up to 0.6% and shifts atoms by up to 0.06 Å, which is averaged out in the structure that is given.", "Without a U, the gap in r²SCAN of a compound with moments on an open d shell can be several times too narrow."]}, "run_times": {"this_property": ["r²SCAN single point with electric field gradients (40 atoms, 72 k-points, spin-polarised): 4.0 min on 16 vCPUs (Intel Xeon)."]}}